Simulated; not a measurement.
{"formula": "FeGa2Se4", "space_group": "P-42m", "property": "dielectric response", "method": {"name": "r²SCAN finite displacements for the vibrations and the Born charges, by forces and Berry phases, and PBEsol+U (U = 3.5 eV on Fe) perturbation theory for the electronic permittivity, at 0 K, in its magnetic order and averaged over that order's domains", "program": "dft", "known_error": "In our tests on magnetic insulators, nearly all with a U, PBEsol's electronic permittivity on its own structures was typically 17% above the measured one (17 crystals, whose mean errors ran from 5 to 40%), and in CrN, where it stood in as it does here, both permittivities were about 35% above those of one measured film."}, "notes": ["The indices and the reflectance, at normal incidence, hold well below the gap and above the vibrations, and the polarisability is by Clausius and Mossotti's relation.", "Tensors have x along a and y in the plane of a and b, and a Born tensor is that of the atom at its site's listed position, with a row for each direction of the field.", "The listed frequencies are harmonic, at Γ and transverse, with each degenerate set given once. Stability away from Γ wasn't calculated.", "The static permittivity is for a cell that keeps its shape, so it leaves out any part from a piezoelectric strain.", "The remaining notes are on the crystal's structure and ground state.", "r²SCAN can choose the wrong magnetic order, or give one to a crystal that really has none."], "caution": "Some of these results are doubtful; see the notes after them.", "structure": {"cell": {"a": 5.442, "c": 5.73}, "sites": [["Fe", "1a", 0, 0, 0], ["Ga", "2f", 0.5, 0, 0.5], ["Se", "4n", 0.2619, 0.2619, 0.2418]], "relaxed_in": "r²SCAN", "starting_structure": "a calculated one from the Materials Project"}, "values": {"static_permittivity": 10.7, "electronic_permittivity": 8.06, "ionic_permittivity": 2.61, "refractive_index": 2.84, "principal_refractive_indices": [2.839, 2.839, 2.839], "birefringence": 0.0, "reflectance_below_the_gap": 0.23, "electronic_polarisability_Å3_per_formula_unit": 28.4, "static_permittivity_tensor": [[11.1, 0, 0], [0, 11.1, 0], [0, 0, 9.79]], "electronic_permittivity_tensor": [[8.06, 0, 0], [0, 8.06, 0], [0, 0, 8.06]], "born_charges_e": [{"site": "Fe", "mean": 1.54, "tensor": [[1.41, 0, 0], [0, 1.41, 0], [0, 0, 1.82]]}, {"site": "Ga", "mean": 2.6, "tensor": [[3.18, 0, 0], [0, 2.24, 0], [0, 0, 2.38]]}, {"site": "Se", "mean": -1.69, "tensor": [[-1.71, 0.61, -0.32], [0.61, -1.71, -0.32], [-0.41, -0.41, -1.64]]}], "infrared_active_frequencies_cm-1": [77, 100, 102, 217, 221, 231, 245, 270], "permittivity_that_each_adds": [0.21, 0.01, 0.32, 0.96, 0.23, 0.05, 0.5, 0.34], "other_optical_frequencies_cm-1": [81, 153, 198, 200, 235], "highest_polar_longitudinal_frequency_cm-1": 289}, "ground_state": {"method": "r²SCAN", "program": "dft", "energy_above_hull_meV_per_atom": 3, "magnetic_order": "antiferromagnetic"}, "notes_on_the_results": {"notes": ["Perturbation theory here doesn't take r²SCAN with spin, so the electronic permittivity is PBEsol+U's, on the same structure. HSE06 gave no electronic permittivity. The response to a field didn't converge with the k-points of our usual mesh, and no finer one was run. So PBEsol stood in for HSE06, with a U of 3.5 eV on Fe. In our tests PBEsol+U's value was 8 to 34% above HSE06's in seven magnets, and 81% in one with a narrow gap, so it doesn't compare well with another crystal's in HSE06.", "Of the 2.61 that the ions add to the mean permittivity, 0.96 comes from the vibration at 217 cm⁻¹ (kinetic energy 54% Ga and 44% Se), 0.50 from that at 245 cm⁻¹ (47% Ga, 30% Fe and 22% Se) and 0.34 from that at 270 cm⁻¹ (71% Ga and 28% Se). The lowest vibration that adds 0.1 or more is at 77 cm⁻¹ (54% Se, 24% Ga and 21% Fe), and adds 0.21. The polar vibrations' mean frequency, weighted by what each adds and taken over inverse squares, is 157 cm⁻¹.", "The lowest optical vibration's kinetic energy is 54% Se, 24% Ga and 21% Fe, and the highest one's 71% Ga and 28% Se.", "With so narrow a gap the electronic permittivity can be far off.", "For comparison, the crystal was relaxed again and calculated wholly in PBEsol, with a U of 3.5 eV on Fe. Its volume there is 1.7% smaller. That gives a mean electronic permittivity of 8.20 and a static one of 10.8, with the lowest vibration at 72 cm⁻¹. That relaxation, and any run in PBEsol with phonons or Berry phases, count in this record's times, but not in its values.", "The remaining notes are on the crystal's structure and ground state.", "Without a U, the gap in r²SCAN of a compound with moments on an open d shell can be several times too narrow."]}, "run_times": {"this_property": ["r²SCAN finite-difference Γ-point phonons with their ground state (14 atoms, 64 k-points, spin-polarised): 12 min on 16 vCPUs (AMD EPYC).", "r²SCAN single point with Berry-phase polarisation, 13 runs (14 atoms, 175 k-points, spin-polarised): 1.7 to 5.0 min each on 16 vCPUs (AMD EPYC), summing to 50 min.", "HSE06 single point (14 atoms, 24 k-points, spin-polarised): 34 s on 16 vCPUs (AMD EPYC).", "HSE06 DFPT permittivity and Born charges with their ground state (14 atoms, 24 k-points, spin-polarised): 63 min on 32 vCPUs (AMD EPYC).", "PBEsol+U single point, 8 runs (14 atoms, spin-polarised): from 7 s (16 k-points, light settings) to 39 s (128 k-points) on 4 vCPUs (AMD EPYC), summing to 2.3 min.", "PBEsol+U search for the lowest filling of the orbitals, 3 runs (14 atoms, 8 k-points, spin-polarised, light settings): 7 to 25 s each on 4 vCPUs (AMD EPYC), summing to 40 s.", "PBEsol+U single point with band energies, 4 runs (14 atoms, 128 k-points, spin-polarised): from 20 s (bands at 20 k-points) to 39 s (bands at 58 k-points) on 16 vCPUs (AMD EPYC), summing to 1.9 min.", "PBEsol+U DFPT permittivity and Born charges with their ground state (14 atoms, 64 k-points, 576-point k-mesh for the field's response in a reduced basis, spin-polarised): 9.4 min on 32 vCPUs (AMD EPYC).", "PBEsol+U relaxation (14 atoms, 32 k-points, spin-polarised, 5 steps): 28 s on 4 vCPUs (AMD EPYC).", "PBEsol+U DFPT Γ-point phonons, permittivity and Born charges with their ground state (14 atoms, 64 k-points, spin-polarised): 53 min on 16 vCPUs (AMD EPYC).", "Together these used 70 vCPU-hours."]}}